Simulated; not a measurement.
{"formula": "AuIn3Sn2S8", "space_group": "R3m", "property": "optical response and colour of a metal", "method": {"name": "r²SCAN", "program": "dft", "known_error": "In our tests on 21 metals, its reflectance near 633 nm missed the measured one by 4 percentage points in the median, but by 19 to 28 in copper, TiN and AuAl₂, and in an earlier test by 38 in VN."}, "notes": ["The spectrum is that of independent particles, without local fields or spin–orbit coupling. The free electrons' damping isn't calculated, but taken as 0.1 eV. The transitions between bands are smeared by 0.1 eV, and their lifetimes, which would smooth peaks and dips, are left out.", "A reflectance is a flat surface's at normal incidence, and the colour is that of its mirror reflection in daylight. They and ε are means over polarisations. The film is free-standing and has that mean ε, and the sunlight is AM1.5G. The sphere is far smaller than the wavelength, and a value for a range is a mean over photon energy."], "caution": "Some of these results are doubtful; see the notes after them.", "values": {"unscreened_plasma_energy_of_free_electrons_eV": null, "polarisation_of_plasmon_and_onset": "none, as they are those of the mean ε", "lowest_plasmon_eV": null, "interband_onset_eV": 0.78, "reflectance_percent": {"450 nm": 29, "550 nm": 25, "633 nm": 29, "650 nm": 29}, "permittivity_at_633_nm": {"ε1": 8.9, "ε2": 4.8}, "interband_ε2": {"0.5 eV": 0.28, "0.75 eV": 0.5, "1 eV": 7.5, "1.25 eV": 6.0, "1.5 eV": 2.9, "2 eV": 4.8, "3 eV": 5.5, "5 eV": 9.5}, "colour_CIELAB": {"L*": 59, "a*": 4, "b*": -3, "C*": 6}, "sunlight_absorbed_by_an_opaque_piece_percent": 71, "daylight_through_a_10_nm_film_percent": 60, "width_of_hyperbolic_range_eV": 0.0, "absorption_of_a_small_sphere_in_water_um2_per_um3": {"400 to 700 nm": 7.1, "700 to 1350 nm": 3.7}, "mean_interband_ε2_from_800_to_2500_nm": 3.8}, "structure": {"cell": {"a": 7.955, "c": 18.113}, "sites": [["Au", "3a", 0, 0, 0], ["In", "9b", 0.1644, 0.8356, 0.2125], ["Sn", "3a", 0, 0, 0.372], ["Sn", "3a", 0, 0, 0.7736], ["S", "3a", 0, 0, 0.1369], ["S", "3a", 0, 0, 0.6264], ["S", "9b", 0.1431, 0.8569, 0.4613], ["S", "9b", 0.1765, 0.8235, 0.9581]], "relaxed_in": "r²SCAN", "starting_structure": "a calculated one from the Alexandria database"}, "ground_state": {"method": "r²SCAN", "program": "dft", "energy_above_hull_meV_per_atom": 85, "magnetic_order": "none"}, "notes_on_the_results": {"notes": ["In this method it is a semimetal, whose few free carriers depend on how the Fermi level is smeared. Their plasma energy comes out about 0.7 eV (0.8 across c and 0.4 along c), which is too rough to count as a value, and the plasmon gets none either.", "Up to 8 eV, the mean ε₂ of the transitions between bands has local peaks of 8.0 at 1.1 eV, 4.9 at 2.0 eV and 10 at 6.0 eV. It first reaches 1 at 0.78 eV.", "Between 0.5 and 5 eV, a small sphere of it in water absorbs with its most prominent peak at 1.28 eV, where its cross-section for each volume is 6.4 μm² per μm³ and ε is 4.3 + 6.3i for the polarisation that absorbs most. By 5 eV that cross-section has risen further, to 32. The sphere's plasmon needs ε₁ near −3.5 and a small ε₂.", "From 6.21 eV to 6.63 eV, ε₁ is negative for one polarisation and positive for another. But to count as hyperbolic it has to be larger in size than ε₂ in both, and no such range is 0.05 eV wide. Within that stretch it comes nearest at 6.34 eV, where ε is −1.2 + 9.7i across c and 0.96 + 8.0i along c.", "The remaining notes are on the crystal's structure and ground state.", "The ground state's bands, in r²SCAN, touch or overlap only slightly, and that functional can close a real gap."]}, "run_times": {"this_property": ["r²SCAN single point with independent-particle optics (14 atoms, 6×6×6 k-mesh, 161 bands, k·p interpolation between the k-points): 1.7 min on 4 vCPUs (AMD EPYC)."]}}